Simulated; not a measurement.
{"material": "amorphous Ta₄₂Te₅₈ oxide", "nominal_atomic_percent": {"O": 68.85, "Ta": 13.08, "Te": 18.07}, "how_its_cells_were_made": "The learned potential PET-MAD-S 1.6 cooled 6 melts of about 100 atoms (starting temperature 3600 to 4400 K) at 78 to 96 K/ps, with its pressure corrected to DFT's, to 45% of their starting temperature, and then to 300 K in a few ps. VASP, in r²SCAN+rVV10 without spin, then relaxed each glass's atoms and volume at 0 K. Springs kept the hot anions from pairing. So fast a quench leaves more disorder than a real glass has, and the composition may really crystallise or unmix.", "cell": "Number 5 of 6. One cell's values scatter about the glass's.", "atoms_in_the_cell": {"O": 71, "Ta": 14, "Te": 18}, "structure": {"method": "A learned potential's quench, last relaxed in r²SCAN+rVV10 by our DFT code.", "cubic_cell_side_angstrom": 11.684, "positions_angstrom": {"O": [[11.29, 4.1, 6.11], [10.24, 6.92, 1.75], [9.52, 0.28, 3.16], [11.53, 4.73, 2.75], [0.3, 9.46, 10.16], [2.06, 3.52, 4.39], [3.01, 1.45, 8.48], [7.3, 3.98, 9.22], [11.24, 8.87, 7.33], [3.56, 1.65, 5.78], [7.84, 8.36, 2.22], [9.89, 8.23, 11.13], [3.69, 6.7, 5.81], [11.32, 9.38, 1.17], [4.89, 6.75, 10.05], [1.2, 2.89, 10.19], [8.02, 0.73, 8.3], [4.9, 9.39, 2.15], [5.91, 5.77, 7.16], [6.18, 6.29, 1.62], [6.65, 10.26, 8.48], [4.58, 11.35, 7.5], [9.62, 10.73, 9.67], [2.5, 9.05, 0.46], [1.46, 6.01, 4.44], [2.82, 8.79, 3.35], [0.02, 8.27, 4.82], [2.81, 10.59, 5.48], [4.93, 8.19, 7.79], [1.05, 6.57, 6.95], [7.53, 10.78, 6.22], [4.39, 1.64, 1.82], [6.11, 11.53, 0.75], [8.36, 4.44, 11.6], [10.48, 11.2, 6.9], [1.74, 6.79, 1.94], [1.2, 1.26, 6.52], [4.6, 4.15, 8.71], [2.07, 8.1, 8.85], [6.16, 6.62, 4.41], [3.8, 2.36, 10.9], [5.04, 9.07, 5.09], [10.7, 2.95, 0.18], [6.07, 0.71, 5.33], [1.71, 1.69, 1.01], [8.12, 3.96, 6.69], [6.25, 3.58, 1.4], [6.94, 10.53, 3.27], [8.45, 10.41, 0.62], [5.92, 2.09, 7.66], [9.32, 9.98, 4.74], [6.89, 2.08, 11.23], [2.6, 5.12, 9.89], [0.23, 11.07, 4.4], [1.67, 0.15, 10.68], [7.13, 1.39, 3.04], [10.16, 2.24, 7.5], [6.31, 8.64, 11.63], [7.3, 7.97, 9.2], [10.78, 5.61, 10.8], [5.54, 3.65, 5.64], [1.74, 10.69, 8.12], [8.6, 1.5, 5.34], [8.42, 5.63, 2.63], [10.91, 0.13, 0.43], [11.18, 2.05, 4.72], [3.97, 5.5, 3.04], [11.01, 1.22, 9.68], [9.37, 4.12, 4.26], [7.33, 8.07, 6.42], [2.1, 3.72, 7.49]], "Ta": [[9.56, 3.03, 5.85], [10.05, 10.2, 11.44], [7.99, 11.55, 4.41], [0.22, 1.52, 11.28], [6.7, 9.8, 1.4], [9.86, 0.53, 8.31], [2.78, 3.11, 9.28], [6.42, 3.96, 7.52], [2.74, 0.18, 6.98], [6.27, 1.63, 1.45], [5.48, 7.38, 6.07], [1.16, 3.09, 5.98], [6.35, 0.27, 7.32], [10.96, 9.84, 5.52]], "Te": [[8.07, 6.85, 1.16], [4.94, 2.17, 4.7], [5.53, 8.61, 9.64], [4.06, 10.17, 4.0], [8.04, 9.14, 7.76], [5.84, 5.21, 3.17], [11.28, 0.82, 3.31], [11.46, 7.64, 0.44], [3.77, 5.95, 8.68], [6.54, 3.94, 11.07], [1.89, 4.96, 2.86], [1.9, 7.53, 5.47], [2.07, 10.02, 9.9], [3.29, 0.91, 0.33], [10.14, 5.72, 3.59], [3.39, 7.92, 1.6], [9.93, 4.05, 10.49], [0.29, 7.57, 8.44]]}}, "density": {"method": "The volume that VASP's r²SCAN+rVV10 gave after the learned potential's quench.", "known_error": "It was 4% from the measured density (root mean square) in 45 oxide glasses and dense films.", "g_per_cm3": 6.21}, "thermal_conductivity": {"method": "Calculated by the harmonic theory of Allen and Feldman, in r²SCAN+rVV10 without spin, by our plane-wave PAW DFT code. That relaxed the cell's atoms again at its volume, to 0.003 eV/Å, and found its force constants by perturbation theory, at 500 eV and Γ. They were interpolated to 4×4×4 wavevectors, with the long-ranged forces of the Born charges. A mode's diffusivity sums its couplings to the others by the heat flux, and we gave that sum's delta function a Gaussian's standard deviation of 0.96 meV, which is four spacings of the lower half of the modes. The modes have Bose–Einstein statistics, and the structure is frozen at every temperature. Anharmonicity, the long free paths of sound waves, any electrons' heat and a film's interfaces are left out.", "known_error": "It usually reads low, and it failed its check on films. For about 55 bulk oxide glasses at room temperature, it gave a median 0.8 of the measured value, and 0.65 to 1.1 for eight in ten. About a quarter of those were measured as diffusivities, which we multiplied by our own heat capacities. For 19 oxide and nitride films the median was 0.8 too, but that range was 0.5 to 1.6, and it predicted the changes between one laboratory's films no better than assuming none. In–Zn and In–Ga–Zn oxides read 0.45 to 0.75, and no oxide of Hf or Zr could be checked. Other temperatures are nearly unchecked, and the cold values can be much lower still, as Si₃N₄'s was at 100 K.", "at_300_k_w_per_m_k": 0.538, "along_x_y_and_z_at_300_k_w_per_m_k": [0.57, 0.561, 0.483], "by_temperature_w_per_m_k": {"100 K": 0.295, "150 K": 0.389, "200 K": 0.455, "250 K": 0.503, "300 K": 0.538, "400 K": 0.583, "500 K": 0.609, "600 K": 0.624}}, "dielectric_response": {"method": "Perturbation theory in r²SCAN+rVV10 by our DFT code, on a shifted 2×2×2 mesh, with the ions' part from the harmonic modes at Γ. One soft mode can dominate that part in a cell.", "known_error": "These weren't themselves checked against measurements. In 356 oxide cells both constants were a median 2% above those of a method in VASP, whose static constant erred by about 25% against measured oxides. That one was 1.6 to 1.8 times too high for five of nine films with much La or Zr, and only 0.4 to 0.6 of the four highest measured constants, those of Nb₂O₅, SrTa₂O₆, LaLuO₃ and a bismuth borate.", "electronic_dielectric_constant": 4.32, "static_dielectric_constant": 24.2, "mean_born_charges_e": {"O": -2.38, "Ta": 6.52, "Te": 4.32}}, "run_times": ["r²SCAN+rVV10 relaxation, perturbation theory with a field and Allen–Feldman sums in our DFT code (103 atoms): 764 s on 16 vCPUs (AMD EPYC)."]}